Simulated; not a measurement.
{"property": "capture of carriers at a defect's level", "host": "monoclinic HfO₂", "formula": "HfO2", "space_group": "P2_1/c", "defect": "S on a site of O next to Zr on a site of Hf", "symbol": "S_O–Zr_Hf", "level": "(+2/+1)", "lies_on": "site 2 of O's 2 kinds (3 Hf at a mean 2.08 Å in the crystal)", "series": ["Capture at the levels of S_O–Zr_Hf in monoclinic HfO₂", "Capture at the (+2/+1) level of S_O in monoclinic HfO₂, alone and with a neighbouring defect", "Capture at the (+2/+1) level of Zr_Hf in monoclinic HfO₂, alone and with a neighbouring defect"], "method": "Every value is calculated by DFT, and not measured, in our plane-wave PAW DFT code. Each is under its method's name: the screened hybrid HSE06; DD-r²SCAN, which is r²SCAN with a share of 1/ε∞ = 0.22 of unscreened exact exchange; the middle-range hybrid HISS; or plain r²SCAN, whose gap is too narrow. The cell has 144 sites, on r²SCAN's lattice, with one mean-value k-point and smooth cutoffs centred on 510 eV (HSE06 and HISS) and 540 eV (DD-r²SCAN and r²SCAN). Each charge's start came from a search of many sites, shapes and spins in r²SCAN and HSE06, on an earlier build. HSE06 relaxed those starts. To find two states that a downhill path joins, one charge's structure is then given the other charge and relaxed. Each method relaxed both states at those spins, and followed each along the line through the minima, with closed shells kept unpolarised. Lower electronic states were searched for at both minima's structures, and not at the other points. The points take a looser SCF tolerance than the default, which moved a test's energy by under 0.2 meV. Where the carrier leaves its orbital on the defect, the difference of the two curves is extended as a straight line. Levels have Kumagai and Oba's correction (Phys. Rev. B 89, 195205), and count from that method's own band edges. The ions beyond the cell are added, as a second vibration that a point charge displaces, to the relaxation energies, Huang–Rhys factors, light, barriers and cross-sections. Cross-sections follow Alkauskas, Yan and Van de Walle (Phys. Rev. B 90, 075202), on each method's anharmonic curves. All take HSE06's electron–phonon coupling with the bands within 26 meV of the edge, uncorrected for the cell's charge, and a point charge's Sommerfeld factor at HSE06's harmonic mean mass. That analysis is by our own code. There is no spin–orbit coupling, dispersion term, vibrational entropy or narrowing of the gap by vibrations.", "lab_check": {"result": "This kind missed most of the marks that were set before it was compared with measurements. Only its levels passed. The figures are HSE06's, mostly for Si, Ge and GaN, and no gate oxide or silicon nitride was checked.", "levels": "Passed in HSE06 and DD-r²SCAN, and missed in the other two. 55 of 57 were found, and missed by 0.13 eV on average (10% of the gap), and by up to 0.67. DD-r²SCAN's missed by 0.13, HISS's by 0.18 and r²SCAN's by 0.28. Differences within a host missed by 0.14 eV, which is 90% of their mean size, though those over 0.2 eV had the right sign in 93% of pairs. The only three in oxides (Ga₂O₃ and ZnO) were all about 0.4 eV too shallow (34 to 71% of their depth). HSE06's gaps of GaN and AlN are 8% too narrow, and the other hybrids' 5 to 16% too wide. Oxides' gaps may be further off.", "relaxation_energies": "Missed. 20 were too large by 0.17 eV on average (53% of the measured mean), as an offset and not a factor, and the other hybrids' were larger still. In GaN about 0.07 eV of that comes from how the measured ones are defined. Changes within a host were good to 28%, and those over 0.1 eV had the right sign in 96% of pairs. Ten phonon energies were 37% too low, largely as they leave out the ions beyond the cell.", "light": "Missed. All 16 energies were too low, by 0.45 eV on average (17%; DD-r²SCAN's missed by 12% and HISS's by 11%) and by up to 1.3 in ZnO, though changes over 0.2 eV within a host all had the right sign. Ten widths in GaN were within 11% on average, but their order was unreliable.", "cross_sections": "Missed badly. 30 of 44 got a value. The 16 that release under three times their relaxation energy were off by a median factor of 10, and by up to 10⁵. The other 14 were off by a median factor of about 6,000, and by up to 10¹⁰ or more, nearly all too low, as were all 7 at attractive centres.", "barriers": "Missed. The cross-sections' own had a value for only 11, which missed by 0.02 eV on average, or as much as their size. Of the 16 classical barriers on the curves, 8 were under 0.1 eV, and the rest were 0.12 to 2.3 eV. So a high barrier or a small cross-section here doesn't show that the real capture is slow."}, "known_error": "A random sample, of 69 levels of 25 defects, was repeated in HSE06 in a cell about twice as large, at one k-point. In gaps over 2 eV the levels moved by 0.3% of the gap on average, the relaxation energies by 1.5% of their mean and the barriers by 5% of theirs. In narrower gaps those were 1.3%, 7% and 27%, the last mostly in a few cases. Cross-sections typically moved under twofold, but at worst by over 10⁵ (in Ge). By the later, fuller set of those repeats, about one in nine distances between the minima, and one in seven Huang–Rhys factors, moved by 10% or more. Searching 26 crossings in all coordinates changed their barriers by about 20% of their mean, and lowered 5 by over 0.1 eV. In a small cell, VASP's HSE06 repeated 172 sums of the two relaxation energies to 0.3% of their mean in the wider gaps, and to 0.5% in the narrower. In one more it ended in another electronic state, and was 55% higher. A barrier that rests on an extended curve is rough. Searching 61 defects again, with three times the random moves, found a lower state at 7 of their 183 stable charges (4%).", "definitions": "Q is the mass-weighted distance along the straight line from the higher charge's minimum (x = 0) to the lower's (x = 1). A charge's relaxation energy is its energy at the other's structure above its own minimum. Its phonon energy is from the cell's curvature along Q about that minimum, and its Huang–Rhys factor counts the phonons in its relaxation. A barrier on the curves is the least classical energy at which the two states meet, with the carrier at its band's edge. Tunnelling or a crossing off the line can make a real activation energy far lower, and a repulsive centre's field adds to it. Marcus's is (released − λ)²/4λ, for the mean relaxation energy λ, where the two are within twofold. A capture is inverted if it releases more than the final charge's relaxation energy. Light's energies are vertical ones, between the level and that band's edge. They're given where they lie in the gap and both charges keep the carrier on the defect, and don't show that it glows. A width is at half height, for a Gaussian. It takes one vibration along the line for all those in the cell, and so is narrower than they would give wherever soft and stiff ones both take part. A cross-section is for direct capture by many phonons alone, into one final structure, and is the coefficient over √(3kT/m), with the density-of-states mass. It leaves out capture through excited or hydrogen-like states, other vibrations, Auger capture and light, so a real one can be far larger. The carrier is taken to be in its band, though many oxides trap holes by themselves. A host's atom between the sites, with an empty site beside it, has sometimes just swung aside by about 1 Å, with its bonds whole. A small v is a vacancy.", "notes_with_values_in_HSE06_unless_they_name_another_method": ["In this host HSE06 traps a hole with no defect, about 0.11 eV from its band's edge. So a defect binds one only by as much as its level is deeper than that.", "Some of these results are doubtful; see the notes after them."], "band_gap_eV": {"HSE06": 5.72, "DD-r²SCAN": 6.58, "HISS": 6.58, "r²SCAN": 4.59}, "level_above_valence_band_eV": {"HSE06": 2.56, "DD-r²SCAN": 2.9, "HISS": 3.17, "r²SCAN": 1.61}, "distance_between_the_minima_u½Å": {"HSE06": 4.17, "DD-r²SCAN": 4.17, "HISS": 4.13, "r²SCAN": 4.48}, "longest_move_of_an_atom_Å": {"HSE06": 0.4, "DD-r²SCAN": 0.4, "HISS": 0.4, "r²SCAN": 0.43}, "part_of_each_relaxation_energy_from_ions_beyond_the_cell_eV": 0.28, "states": [{"charge": 2, "net_spin_μB": 0, "structure_in_HSE06": "One S lies between the sites, with 1 O at 1.68 Å, 1 Zr at 2.49 Å and 2 Hf at 2.52 to 2.60 Å. One Zr lies on a 7-fold site of Hf, with 6 O at 2.02 to 2.28 Å and 1 S at 2.49 Å. A 3-fold site of O is empty, 1.34 Å from the S and 2.31 Å from the Zr. Those two atoms are 2.49 Å apart.", "relaxation_energy_eV": {"HSE06": 2.38, "DD-r²SCAN": 2.48, "HISS": 2.73, "r²SCAN": 1.96}, "phonon_energy_meV": {"HSE06": 51, "DD-r²SCAN": 52, "HISS": 55, "r²SCAN": 47}, "Huang_Rhys_factor": {"HSE06": 45.0, "DD-r²SCAN": 46.0, "HISS": 48.0, "r²SCAN": 39.0}}, {"charge": 1, "net_spin_μB": 1, "structure_in_HSE06": "One S lies between the sites, with 8 O at 2.35 to 3.01 Å, 1 Zr at 2.44 Å and 3 Hf at 2.44 to 2.90 Å. One Zr lies on a 7-fold site of Hf, with 6 O at 2.05 to 2.26 Å and 1 S at 2.44 Å. A 3-fold site of O is empty, 1.02 Å from the S and 2.33 Å from the Zr. Those two atoms are 2.44 Å apart. Only an atom's twelve nearest neighbours are counted, and others may be as near as the last.", "relaxation_energy_eV": {"HSE06": 2.19, "DD-r²SCAN": 2.31, "HISS": 2.35, "r²SCAN": 2.19}, "phonon_energy_meV": {"HSE06": 27, "DD-r²SCAN": 27, "HISS": 28, "r²SCAN": 24}, "Huang_Rhys_factor": {"HSE06": 75.0, "DD-r²SCAN": 78.0, "HISS": 78.0, "r²SCAN": 83.0}}], "electron_capture": {"reaction": "S_O–Zr_Hf(+2) + e⁻ → S_O–Zr_Hf(+1)", "centre": "attractive", "energy_released_eV": {"HSE06": 3.16, "DD-r²SCAN": 3.68, "HISS": 3.41, "r²SCAN": 2.97}, "barrier_rests_on_an_extended_curve_in": "HSE06, DD-r²SCAN, HISS and r²SCAN", "barrier_on_the_curves_eV": {"HSE06": "0.1 to 0.4, by where the extension begins", "DD-r²SCAN": "0.3 to 0.8, by where the extension begins", "HISS": "0.2 to 0.5, by where the extension begins", "r²SCAN": "0.1 to 0.2, by where the extension begins"}, "Marcus's_barrier_eV": {"HSE06": 0.08, "DD-r²SCAN": 0.17, "HISS": 0.07, "r²SCAN": 0.1}, "emitted_light_eV": {"HSE06": 0.96, "DD-r²SCAN": 1.37, "HISS": 1.06, "r²SCAN": 0.79}, "its_width_at_0_K_eV": {"r²SCAN": 0.55}, "absorbed_light_that_frees_the_carrier_eV": {"HSE06": 5.54, "DD-r²SCAN": 6.15, "HISS": 6.14}, "no_cross_section": "The curves give none."}, "hole_capture": {"reaction": "S_O–Zr_Hf(+1) + h⁺ → S_O–Zr_Hf(+2)", "centre": "repulsive", "energy_released_eV": {"HSE06": 2.56, "DD-r²SCAN": 2.9, "HISS": 3.17, "r²SCAN": 1.61}, "barrier_on_the_curves_eV": {"HSE06": 0.01, "DD-r²SCAN": 0.04, "HISS": 0.03, "r²SCAN": 0.03}, "Marcus's_barrier_eV": {"HSE06": 0.01, "DD-r²SCAN": 0.03, "HISS": 0.04, "r²SCAN": 0.03}, "emitted_light_eV": {"HSE06": 0.18, "DD-r²SCAN": 0.43, "HISS": 0.43}, "absorbed_light_that_frees_the_carrier_eV": {"HSE06": 4.76, "DD-r²SCAN": 5.21, "HISS": 5.51, "r²SCAN": 3.8}, "doubts_on_the_cross_section": "The coupling was taken at a minimum beyond the stretch over which the curves follow one orbital, so it may be another orbital's.", "direct_multiphonon_cross_section_at_300_K_cm²": {"HSE06": 7.9e-18, "DD-r²SCAN": 3.6e-18, "HISS": 3.8e-18, "r²SCAN": 3.3e-18}, "its_range_among_the_hybrids_in_decades": 0.3, "in_HSE06": {"coupling_eV_per_u½Å": 0.01, "coupling_taken_at": "S_O–Zr_Hf(+2)", "Sommerfeld_factor_at_300_K": 0.0014, "coefficient_at_300_K_cm³_per_s": 5.2e-11, "cross_section_cm²": {"150 K": 1.1e-18, "450 K": 1.8e-17}, "its_activation_energy_near_300_K_eV": 0.06}}, "agreement_between_methods": {"the_level_lies": {"in the gap's lower half": "HSE06, DD-r²SCAN, HISS and r²SCAN"}, "the_electron's_capture_is": {"inverted": "HSE06, DD-r²SCAN, HISS and r²SCAN"}, "the_hole's_capture_is": {"inverted": "HSE06, DD-r²SCAN and HISS", "not inverted": "r²SCAN"}, "range_of_λ_among_the_hybrids_as_percent_of_its_mean": 11}, "atoms_in_HSE06": {"orbital_that_takes_the_carrier": "By Löwdin's projections at x = 0.5 and one k-point, which can make like atoms differ, it has 45% on S1 (mostly p) and 26% on O1 (mostly p), and 1% on the half of the atoms that is furthest from the defect.", "bonds_and_near_distances_that_change_most_Å_from_+2_to_+1": ["O1–S1 1.683 → 2.351", "Hf1–S1 3.343 → 2.900", "Hf4–S1 3.307 → 3.501", "Hf3–S1 2.597 → 2.772", "Hf5–S1 3.394 → 3.231", "Hf3–O1 2.242 → 2.095"], "columns": "atom | place at x = 0, in Å from the defect's middle | move to x = 1, in Å | moments at x = 0 and 1, in μB | Bader charges likewise", "nearest_atoms": ["S1 | 0.31 0.84 0.61 | -0.06 0.05 -0.39 | 0.00 0.48 | -0.07 -0.76", "Zr1 | -0.82 -1.30 0.04 | -0.01 0.01 0.06 | 0.00 0.03 | 2.63 2.63", "O1 | 0.20 -0.32 1.82 | -0.20 -0.24 0.23 | 0.00 0.26 | -1.25 -1.22", "O2 | -1.38 -2.62 -1.39 | 0.00 0.00 0.02 | 0.00 0.00 | -1.39 -1.39", "O3 | 1.06 -2.08 0.28 | -0.02 -0.02 0.01 | 0.00 0.00 | -1.36 -1.36", "O4 | -1.77 -2.64 1.27 | -0.04 -0.04 0.01 | 0.00 0.00 | -1.38 -1.38", "O5 | -1.63 -0.06 -1.56 | -0.07 -0.01 -0.01 | 0.00 0.01 | -1.41 -1.41", "O6 | -2.27 0.01 1.09 | -0.06 0.00 -0.02 | 0.00 0.00 | -1.40 -1.40", "Hf1 | -0.28 1.17 -2.66 | 0.02 -0.01 0.04 | 0.00 0.04 | 2.75 2.74", "Hf2 | 2.50 1.61 -0.35 | -0.01 0.02 -0.01 | 0.00 0.02 | 2.69 2.68", "O7 | 1.48 2.08 -2.15 | 0.03 0.04 -0.06 | 0.00 0.02 | -1.37 -1.37", "O8 | 1.19 3.18 0.24 | 0.06 0.08 -0.01 | 0.00 0.03 | -1.34 -1.34", "Hf3 | -1.18 1.21 2.71 | 0.08 -0.09 -0.07 | 0.00 0.00 | 2.74 2.76", "O9 | 0.91 -0.41 -3.18 | 0.01 0.00 0.00 | 0.00 0.00 | -1.37 -1.37", "Hf4 | 1.92 -1.55 2.23 | -0.10 0.04 0.00 | 0.00 0.01 | 2.76 2.77", "Hf5 | -2.87 1.53 -0.35 | 0.00 -0.01 -0.01 | 0.00 0.00 | 2.78 2.78"]}, "curves_in_HSE06": {"columns": "x | Q in u½Å | the cell's energy in eV above its own minimum, of S_O–Zr_Hf(+2) | of S_O–Zr_Hf(+1). Brackets mark a point that the curve leaves out, as one charge's electrons are changing their state there or before it, and a dash one that wasn't obtained.", "points": ["-0.53 | -2.21 | 2.662 | –", "-0.42 | -1.75 | 1.450 | –", "-0.30 | -1.24 | 0.633 | (3.210)", "-0.20 | -0.83 | 0.251 | (2.696)", "0.00 | 0.00 | 0.000 | (1.910)", "0.25 | 1.04 | 0.252 | 1.066", "0.50 | 2.08 | 0.803 | 0.445", "0.75 | 3.13 | 1.453 | 0.101", "1.00 | 4.17 | 2.096 | 0.000", "1.29 | 5.36 | 2.766 | 0.107", "1.69 | 7.06 | (3.607) | 0.558", "2.12 | 8.85 | (4.628) | 1.508", "2.43 | 10.11 | – | 2.686"]}, "host_crystal": {"primitive_cell_Å": ["5.1136 0.0000 -0.0068", "0.0000 5.1816 0.0000", "-0.8647 0.0000 5.2237"], "supercell_matrix": [[-1, 2, -1], [1, 2, 1], [2, -1, -1]], "nearest_image_Å": 12.4, "means_over_directions_in_r²SCAN": {"optical_permittivity": 4.55, "static_permittivity": 17.6, "mean_longitudinal_optical_phonon_meV": 83}, "masses_of_one_band_and_valley_in_HSE06": {"electron": {"density_of_states": 1.6, "harmonic_mean": 1.3}, "hole": {"density_of_states": 3.1, "harmonic_mean": 2.7}}}, "notes_on_the_results": {"notes_with_values_in_HSE06_unless_they_name_another_method": ["In S_O–Zr_Hf(+2), S has left its site.", "At the other charge's structure S_O–Zr_Hf(+2) has a lower electronic state than the one whose values are given: by 0.09 eV in DD-r²SCAN (net spin 0 μB) and 0.08 eV in HISS (net spin 0 μB).", "In S_O–Zr_Hf(+1), S has left its site.", "S_O–Zr_Hf(+1) is never the lowest charge (a negative U), by at least 0.50 eV: +2 and 0 are equal at 2.04 eV from the valence band's edge.", "In HSE06, DD-r²SCAN and HISS the range of the electron's barrier includes an extension from a point at which two orbitals seem to mix, which tends to be too high.", "In HSE06, DD-r²SCAN and HISS the curves leave out one or more points at or between the minima, from where the energy or slope breaks from their trend, so barriers beyond that are less sure."]}, "run_times": ["HSE06 relaxation and search for lower electronic states in our DFT code, 3 runs (144 atoms): 33 to 48 s each on one H100.", "HSE06 in our DFT code: both charges' relaxations, the points of both curves, and the searches for lower electronic states (144 atoms): 322 s on one H100.", "HSE06 relaxation of the perfect supercell, and band edges in the primitive cell, in our DFT code (144 atoms): 19 s on one H200.", "HSE06 electron–phonon couplings with the band edges in our DFT code (144 atoms): 160 s on one H100.", "DD-r²SCAN in our DFT code: both charges' relaxations, the points of both curves, and the searches for lower electronic states (144 atoms): 317 s on one H100.", "DD-r²SCAN relaxation of the perfect supercell, and band edges in the primitive cell, in our DFT code (144 atoms): 17 s on one H200.", "HISS in our DFT code: both charges' relaxations, the points of both curves, and the searches for lower electronic states (144 atoms): 353 s on one H100.", "HISS relaxation of the perfect supercell, and band edges in the primitive cell, in our DFT code (144 atoms): 49 s on one H200.", "r²SCAN in our DFT code: both charges' relaxations, the points of both curves, and the searches for lower electronic states (144 atoms): 1,846 s on 32 vCPUs (Intel Xeon 6975P-C).", "r²SCAN relaxation of the perfect supercell, and band edges in the primitive cell, in our DFT code (144 atoms): 20 s on 32 vCPUs (AMD EPYC)."]}